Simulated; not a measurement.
{"formula": "EuTe", "space_group": "Fm-3m", "property": "formation and cohesive energy", "units": {"formation energy": "eV per atom", "cohesive energy": "eV per atom"}, "notes": ["The measured volume is a single paper's, mostly at room temperature, and other papers' can differ from it by 1 or 2%.", "These energies are for 0 K, without zero-point motion, and without spin–orbit coupling unless their method names it.", "The starting structure is a measured one from the Crystallography Open Database, with 2 atoms in the primitive cell.", "Each ground state has the lowest of a few collinear magnetic orders, which needn't be the real crystal's.", "A method without structure_from relaxed the crystal itself. Its time sums all of its runs on this crystal, with any search of magnetic orders. A method with structure_from starts from that ground state, whose runs its time leaves out, and so does one with relaxed_again_from, which then relaxes the crystal by its own method. Runs on elements and free atoms, which many crystals share, are mostly left out too. Machines differ, so like runs' times can differ severalfold. K-points are counted before symmetry."], "notes_on_several_methods": [{"methods": ["LDA", "AM05", "BLYP", "PBE", "PBEsol", "revPBE", "RPBE", "BEEF-vdW", "optB86b-vdW", "optB88-vdW", "PBE+D3", "rev-vdW-DF2", "revPBE+D3", "rVV10", "vdW-DF-cx", "vdW-DF2", "vdW-DF3-opt2", "LAK", "r²SCAN", "r²SCAN+D3", "r²SCAN+D4", "r²SCAN+rVV10", "r²SCAN+rVV10, corrected for spin–orbit coupling", "r²SCAN, corrected for spin–orbit coupling"], "note": "The ground state's runs didn't search the filling of the open d or f shell, so a state of lower energy, perhaps with a gap, may have been missed."}], "calculated": {"the local density approximation": [{"method": "LDA", "program": "our DFT code", "notes": ["Its PAW files were made for PBE, and in tests two programs' LDA formation energies typically differed by 0.01 eV per atom, and by 0.02 in oxides."], "values": {"formation energy": -1.73}, "volume_above_measured_percent": -11.9, "magnetic_order": "ferromagnetic", "vCPU_hours": 0.62, "longest_run": "Our DFT code, LDA relaxation (4 atoms, 2,048 k-points, spin-polarised, 4 steps): 61 s on 16 vCPUs (Intel Xeon)"}], "GGAs": [{"method": "AM05", "program": "VASP 6.6.1", "values": {"formation energy": -1.663}, "volume_above_measured_percent": -7.4, "magnetic_order": "ferromagnetic"}, {"method": "BLYP", "program": "our DFT code", "values": {"formation energy": -1.762}, "volume_above_measured_percent": 6.4, "magnetic_order": "ferromagnetic", "vCPU_hours": 0.61, "longest_run": "Our DFT code, BLYP relaxation (4 atoms, 1,372 k-points, spin-polarised, 5 steps): 84 s on 16 vCPUs (Intel Xeon)"}, {"method": "PBE", "program": "VASP 6.6.1", "values": {"formation energy": -1.687}, "volume_above_measured_percent": -2.3, "magnetic_order": "ferromagnetic"}, {"method": "PBE", "program": "our DFT code", "values": {"formation energy": -1.693}, "volume_above_measured_percent": -1.5, "magnetic_order": "ferromagnetic", "vCPU_hours": 0.83, "longest_run": "Our DFT code, PBE relaxation (4 atoms, 2,048 k-points, spin-polarised, 4 steps): 81 s on 16 vCPUs (Intel Xeon)"}, {"method": "PBEsol", "program": "our DFT code", "values": {"formation energy": -1.704}, "volume_above_measured_percent": -8.1, "magnetic_order": "ferromagnetic", "vCPU_hours": 0.47, "longest_run": "Our DFT code, PBEsol single point (8 atoms, 1,024 k-points, spin-polarised): 36 s on 16 vCPUs (Intel Xeon)"}, {"method": "PBEsol", "program": "VASP 6.6.1", "values": {"formation energy": -1.691}, "volume_above_measured_percent": -8.7, "magnetic_order": "ferromagnetic"}, {"method": "revPBE", "program": "our DFT code", "values": {"formation energy": -1.685}, "volume_above_measured_percent": 2.5, "magnetic_order": "ferromagnetic", "vCPU_hours": 0.96, "longest_run": "Our DFT code, revPBE relaxation (8 atoms, 864 k-points, spin-polarised, 4 steps): 2.1 min on 16 vCPUs (Intel Xeon)"}, {"method": "RPBE", "program": "our DFT code", "values": {"formation energy": -1.668}, "volume_above_measured_percent": 4.0, "magnetic_order": "ferromagnetic", "vCPU_hours": 0.66, "longest_run": "Our DFT code, RPBE relaxation (8 atoms, 864 k-points, spin-polarised, 4 steps): 72 s on 16 vCPUs (Intel Xeon)"}], "GGAs with dispersion forces": [{"method": "BEEF-vdW", "program": "VASP 6.6.1", "values": {"formation energy": -1.703}, "volume_above_measured_percent": 4.0, "magnetic_order": "ferromagnetic"}, {"method": "optB86b-vdW", "program": "VASP 6.6.1", "values": {"formation energy": -1.728}, "volume_above_measured_percent": -5.2, "magnetic_order": "ferromagnetic"}, {"method": "optB88-vdW", "program": "VASP 6.6.1", "values": {"formation energy": -1.759}, "volume_above_measured_percent": -3.0, "magnetic_order": "ferromagnetic"}, {"method": "PBE+D3", "program": "our DFT code", "values": {"formation energy": -1.716}, "volume_above_measured_percent": -6.7, "magnetic_order": "ferromagnetic", "vCPU_hours": 0.82, "longest_run": "Our DFT code, PBE+D3 relaxation (4 atoms, 2,048 k-points, spin-polarised, 4 steps): 83 s on 16 vCPUs (Intel Xeon)"}, {"method": "rev-vdW-DF2", "program": "VASP 6.6.1", "values": {"formation energy": -1.718}, "volume_above_measured_percent": -4.8, "magnetic_order": "ferromagnetic"}, {"method": "revPBE+D3", "program": "our DFT code", "values": {"formation energy": -1.718}, "volume_above_measured_percent": -7.6, "magnetic_order": "ferromagnetic", "vCPU_hours": 0.68, "longest_run": "Our DFT code, revPBE+D3 relaxation (4 atoms, 2,048 k-points, spin-polarised, 4 steps): 70 s on 16 vCPUs (Intel Xeon)"}, {"method": "rVV10", "program": "VASP 6.6.1", "values": {"formation energy": -1.665}, "volume_above_measured_percent": -1.6, "magnetic_order": "ferromagnetic"}, {"method": "vdW-DF-cx", "program": "VASP 6.6.1", "values": {"formation energy": -1.722}, "volume_above_measured_percent": -7.0, "magnetic_order": "ferromagnetic"}, {"method": "vdW-DF2", "program": "VASP 6.6.1", "values": {"formation energy": -1.73}, "volume_above_measured_percent": 7.8, "magnetic_order": "ferromagnetic"}, {"method": "vdW-DF3-opt2", "program": "VASP 6.6.1", "values": {"formation energy": -1.716}, "volume_above_measured_percent": -5.6, "magnetic_order": "ferromagnetic"}], "meta-GGAs": [{"method": "LAK", "program": "VASP 6.6.1", "values": {"formation energy": -1.769}, "volume_above_measured_percent": 4.7, "magnetic_order": "ferromagnetic, undecided"}, {"method": "r²SCAN", "program": "our DFT code", "values": {"formation energy": -1.968, "cohesive energy": 4.19}, "volume_above_measured_percent": -0.5, "magnetic_order": "ferromagnetic", "vCPU_hours": 0.55, "longest_run": "Our DFT code, r²SCAN single point (8 atoms, 256 k-points, spin-polarised, light settings): 59 s on 4 vCPUs (Intel Xeon)"}, {"method": "r²SCAN", "program": "VASP 6.6.1", "values": {"formation energy": -1.961, "cohesive energy": 4.21}, "volume_above_measured_percent": -1.2, "magnetic_order": "ferromagnetic"}, {"method": "r²SCAN+D3", "program": "our DFT code", "values": {"formation energy": -1.983}, "volume_above_measured_percent": -2.8, "magnetic_order": "ferromagnetic", "vCPU_hours": 0.59, "longest_run": "Our DFT code, r²SCAN+D3 single point (8 atoms, 256 k-points, spin-polarised, light settings): 66 s on 4 vCPUs (Intel Xeon)"}, {"method": "r²SCAN+D4", "program": "our DFT code", "values": {"formation energy": -1.976}, "volume_above_measured_percent": -1.8, "magnetic_order": "ferromagnetic", "vCPU_hours": 1.1, "longest_run": "Our DFT code, r²SCAN+D4 relaxation (4 atoms, 1,728 k-points, spin-polarised, 4 steps): 1.8 min on 16 vCPUs (Intel Xeon)"}, {"method": "r²SCAN+rVV10", "program": "our DFT code", "values": {"formation energy": -1.973, "cohesive energy": 4.42}, "volume_above_measured_percent": -3.0, "magnetic_order": "ferromagnetic", "vCPU_hours": 1.2, "longest_run": "Our DFT code, r²SCAN+rVV10 relaxation (4 atoms, 1,728 k-points, spin-polarised, 4 steps): 62 s on 16 vCPUs (Intel Xeon)"}, {"method": "r²SCAN+rVV10, corrected for spin–orbit coupling", "program": "our DFT code", "structure_from": "r²SCAN+rVV10", "spin_orbit_shift_from": {"formation energy": "r²SCAN+rVV10+SOC in our DFT code"}, "values": {"formation energy": -1.965}, "vCPU_hours": 0.71, "longest_run": "Our DFT code, r²SCAN+rVV10+SOC single point with band energies (2 atoms, 2,000 k-points, bands at 9 k-points): 3.4 min on 4 vCPUs (Intel Xeon)"}, {"method": "r²SCAN, corrected for spin–orbit coupling", "program": "our DFT code", "structure_from": "r²SCAN", "spin_orbit_shift_from": {"formation energy": "r²SCAN+SOC in our DFT code"}, "values": {"formation energy": -1.958}, "vCPU_hours": 0.32, "longest_run": "Our DFT code, r²SCAN+SOC single point with density of states (2 atoms, 2,000 k-points): 2.7 min on 4 vCPUs (Intel Xeon)"}], "hybrid functionals": [{"method": "B3LYP", "program": "our DFT code", "values": {"formation energy": -1.996}, "volume_above_measured_percent": 7.7, "magnetic_order": "antiferromagnetic, undecided", "vCPU_hours": 26, "longest_run": "Our DFT code, B3LYP relaxation (4 atoms, 432 k-points, spin-polarised, 5 steps): 27 min on 16 vCPUs (Intel Xeon)", "notes_on_the_results": {"notes": ["Its formation energy is from distorted bcc Eu (space group Cmme, antiferromagnetic in the lowest state that our search found in B3LYP) and trigonal Te (space group P3_121)."]}}, {"method": "HSE06", "program": "our DFT code", "values": {"formation energy": -1.934}, "volume_above_measured_percent": 2.9, "magnetic_order": "antiferromagnetic", "vCPU_hours": 18, "longest_run": "Our DFT code, HSE06 single point (4 atoms, 432 k-points, spin-polarised): 17 min on 16 vCPUs (Intel Xeon)", "notes_on_the_results": {"notes": ["Its formation energy is from distorted bcc Eu (space group Cmme, antiferromagnetic in the lowest state that our search found in HSE06) and trigonal Te (space group P3_121)."]}}, {"method": "HSE06+D3", "program": "our DFT code", "values": {"formation energy": -1.993}, "volume_above_measured_percent": -4.3, "magnetic_order": "ferromagnetic, undecided", "vCPU_hours": 17, "longest_run": "Our DFT code, HSE06+D3 single point (4 atoms, 432 k-points, spin-polarised): 21 min on 16 vCPUs (Intel Xeon)", "notes_on_the_results": {"notes": ["Its formation energy is from distorted bcc Eu (space group Cmme, antiferromagnetic in the lowest state that our search found in HSE06+D3) and trigonal Te (space group P3_121)."]}}, {"method": "HSEsol", "program": "our DFT code", "values": {"formation energy": -1.948}, "volume_above_measured_percent": -1.3, "magnetic_order": "antiferromagnetic, undecided", "vCPU_hours": 15, "longest_run": "Our DFT code, HSEsol relaxation (4 atoms, 432 k-points, spin-polarised, 4 steps): 19 min on 16 vCPUs (Intel Xeon)", "notes_on_the_results": {"notes": ["Its formation energy is from distorted bcc Eu (space group Cmme, antiferromagnetic in the lowest state that our search found in HSEsol) and trigonal Te (space group P3_121)."]}}, {"method": "PBE0", "program": "our DFT code", "values": {"formation energy": -1.956}, "volume_above_measured_percent": 2.8, "magnetic_order": "antiferromagnetic", "vCPU_hours": 17, "longest_run": "Our DFT code, PBE0 relaxation (4 atoms, 432 k-points, spin-polarised, 4 steps): 21 min on 16 vCPUs (Intel Xeon)", "notes_on_the_results": {"notes": ["Its formation energy is from distorted bcc Eu (space group Cmme, antiferromagnetic in the lowest state that our search found in PBE0) and trigonal Te (space group P3_121)."]}}, {"method": "r²SCAN0", "program": "our DFT code", "values": {"formation energy": -2.118}, "volume_above_measured_percent": 3.0, "magnetic_order": "antiferromagnetic", "vCPU_hours": 18, "longest_run": "Our DFT code, r²SCAN0 relaxation (4 atoms, 432 k-points, spin-polarised, 4 steps): 18 min on 16 vCPUs (Intel Xeon)", "notes_on_the_results": {"notes": ["Its formation energy is from distorted bcc Eu (space group Cmme, antiferromagnetic in the lowest state that our search found in r²SCAN0) and trigonal Te (space group P3_121)."]}}, {"method": "r²SCANh", "program": "our DFT code", "values": {"formation energy": -2.036}, "volume_above_measured_percent": 1.8, "magnetic_order": "antiferromagnetic", "vCPU_hours": 14, "longest_run": "Our DFT code, r²SCANh relaxation (4 atoms, 432 k-points, spin-polarised, 4 steps): 16 min on 16 vCPUs (Intel Xeon)", "notes_on_the_results": {"notes": ["Its formation energy is from distorted bcc Eu (space group Cmme, antiferromagnetic in the lowest state that our search found in r²SCANh) and trigonal Te (space group P3_121)."]}}, {"method": "HSE06, corrected for spin–orbit coupling", "program": "our DFT code", "structure_from": "HSE06", "spin_orbit_shift_from": {"formation energy": "r²SCAN+SOC in our DFT code"}, "values": {"formation energy": -1.921}, "vCPU_hours": 0.18, "longest_run": "Our DFT code, r²SCAN+SOC single point with band energies (4 atoms, 196 k-points, bands at 10 k-points): 2.7 min on 4 vCPUs (Intel Xeon)", "notes_on_the_results": {"notes": ["Its formation energy is from distorted bcc Eu (space group Cmme, antiferromagnetic in the lowest state that our search found in HSE06) and trigonal Te (space group P3_121)."]}}]}, "without_a_value": [{"methods": ["r²SCAN in ABINIT"], "why": "It ran, and gave no value of this that we count."}, {"methods": ["SCAN in VASP"], "why": "Our set-up doesn't run it."}, {"methods": ["revTPSS in VASP"], "why": "Our set-up doesn't run it."}, {"methods": ["MS2 in VASP"], "why": "Our set-up doesn't run it."}, {"methods": ["r²SCAN-L in VASP"], "why": "Our set-up doesn't run it."}, {"methods": ["OFR2 in VASP"], "why": "Our set-up doesn't run it."}]}